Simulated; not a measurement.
{"formula": "NpIBr6", "space_group": "C2/m", "property": "altermagnetism and spin splitting", "method": {"name": "r²SCAN+rVV10", "program": "dft", "known_error": "Its classing of a given order agreed with a second analysis for all 137 antiferromagnets in our tests, so it is as sure as the calculated order and structure."}, "notes": ["In the calculated order, spins are opposed in all of the Np–Np pairs at 6.62 Å and in none at 6.93 Å. The real crystal's pattern can be another.", "The values leave out spin–orbit coupling.", "The remaining notes are on the crystal's structure and ground state.", "A partly filled 5f shell has several states in r²SCAN, and a calculation can end in one that is up to 0.1 eV per atom above the lowest, with another gap and another ranking of the magnetic orders.", "The moments on neptunium are the spins alone, without the orbital moment, which opposes the spin and is usually as large or larger. The real moments on neptunium, and their order, may be quite different, or they may vanish.", "r²SCAN puts the filled 5f levels of neptunium too high and the empty ones too low, so the real gap may be much wider than r²SCAN's, as it was by 1.5 to 2 eV in our tests of three dioxides.", "With spin–orbit coupling a gap in r²SCAN+rVV10 is usually too narrow, so it needn't be nearer the real one than the gap without.", "r²SCAN+rVV10 can choose the wrong magnetic order, or give one to a crystal that really has none."], "values": {"is_altermagnet": false, "largest_spin_moment_within_a_sphere_μB": 2.35}, "structure": {"cell": {"a": 6.926, "b": 11.285, "c": 8.528, "beta": 109.75}, "sites": [["Np", "2a", 0, 0, 0], ["I", "2d", 0, 0.5, 0.5], ["Br", "4i", 0.4285, 0, 0.1683], ["Br", "8j", 0.0473, 0.1637, 0.7968]], "relaxed_in": "r²SCAN+rVV10", "starting_structure": "a calculated one from the Alexandria database"}, "ground_state": {"method": "r²SCAN+rVV10", "program": "dft", "energy_above_hull_meV_per_atom": 62, "magnetic_order": "antiferromagnetic"}, "notes_on_the_results": {"notes": ["It isn't an altermagnet, since a translation takes one spin's atoms to the other's, which makes the two spins' bands the same at every k-point. None of the orders that were searched is one."]}}